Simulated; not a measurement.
{"formula": "SrNb2O6", "space_group": "P-31m", "property": "lattice thermal conductivity", "of": {"temperature_K": 300}, "method": {"name": "harmonic phonons by finite displacements in r²SCAN", "program": "Our DFT code for the forces and phonopy 4.13 for the interpolation, with our own scripts for the force constants and sums", "known_error": "In our tests of r²SCAN, 11 of 136 crystals with a measured structure had an imaginary mode, and in 7 crystals whose lowest mode was at 20i to 73i cm⁻¹, VASP's lay within 9 cm⁻¹ of it."}, "notes": ["The remaining notes are on the crystal's structure and ground state.", "In a wide-gap oxide of Ti, V, Nb, Ta, Mo or W, the gap in r²SCAN is typically 0 to 15% below the measured edge of absorption, by our tests."], "caution": "Some of these results are doubtful; see the notes after them.", "values": {"conductivity_W_per_m_K": null}, "structure": {"cell": {"a": 5.314, "c": 5.299}, "sites": [["Sr", "1a", 0, 0, 0], ["Nb", "2d", "1/3", "2/3", 0.5], ["O", "6k", 0.3817, 0, 0.293]], "relaxed_in": "r²SCAN", "starting_structure": "a calculated one from the Alexandria database"}, "ground_state": {"method": "r²SCAN", "program": "our DFT code", "energy_above_hull_meV_per_atom": 34, "magnetic_order": "none"}, "notes_on_the_results": {"notes": ["No conductivity was calculated, since the Boltzmann equation needs every phonon to be real.", "There are imaginary modes at 4 of the 8 wavevectors that were calculated. The lowest calculated mode is 104i cm⁻¹ at Γ. It has 100% of its kinetic energy on Nb, and moves the atoms mostly along c. Nb moves furthest. So the crystal would distort at 0 K, unless zero-point motion prevents it. Heat can make such a structure stable, which harmonic phonons can't show.", "The remaining notes are on the crystal's structure and ground state.", "The crystal lies 34 meV per atom above another structure of this formula, a measured one (COD 1530911) in space group P2_1/c."]}, "run_times": {"this_property": ["Our DFT code, r²SCAN single point, 29 runs: from 8 s (9 atoms, 96 k-points) to 26 s (18 atoms, 48 k-points) on 4 vCPUs (AMD EPYC), summing to 9.7 min.", "Our DFT code, r²SCAN single point, 27 runs: from 11 s (27 atoms, 32 k-points) to 25 s (54 atoms, 16 k-points) on 16 vCPUs (AMD EPYC), summing to 8.3 min.", "Our DFT code, r²SCAN DFPT permittivity and Born charges with their ground state (9 atoms, 81 k-points, further k-points of its own for the field's response): 17 s on 4 vCPUs (AMD EPYC).", "phonopy, phonon spectrum and thermal properties from given force constants (9 atoms): 4 s on 4 vCPUs (AMD EPYC).", "phonopy, phonon density of states from given force constants (9 atoms): 3 s on 4 vCPUs (AMD EPYC).", "Together these used 2.9 vCPU-hours."]}}